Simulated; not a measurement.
{"formula": "Sc3RuRh2Ga3", "space_group": "P-62m", "property": "orbital make-up of the electronic states", "method": {"name": "r²SCAN, with Löwdin's projections of the states", "program": "our DFT code", "known_error": "In our tests on 61 crystals, our DFT code and VASP agreed within 0.05 eV on a centre and 1 point on a share nine times in ten, but another choice of orbitals often changes a share by 10 to 60% of itself, and typically moves a centre by 0.1 eV, or by 0.3 for an early metal's d and 0.7 for a metal's p."}, "notes": ["Our DFT code projects the states on free atoms' orbitals, made orthogonal by Löwdin's method, and our own script averages over energy, so counts and shares are approximate.", "A shell's centre is the mean energy of the middle 80% of its filled states, over all its element's atoms, and its marks are the means around their 10% and 90% points. Its count includes its share of the bonds, so a formally empty shell has one too.", "Energies are from the Fermi level, and states are counted down to −12 eV, or −17 for Sc 3d, Ga 4s and Ga 4p. A shell may have gaps between its marks, so its centre is a mean and needn't be a level. Weight in a distant band can pull a mark far out, and the centre too.", "Densities of states are of both spins, and are converged to about 5%, except beside narrow peaks and in dips. Those at the Fermi level are averaged over about 0.1 eV, so beside a steep edge they take in its tail.", "The rest of the states lies in shells that aren't named, such as most elements' outer s, or in no orbital, as between the atoms. Most metals' empty p shells aren't projected on, so their neighbours' counts and shares take in part of that weight.", "The d shell of Sc is wide enough to take in part of the neighbours' states, so its weight in the filled states and at the Fermi level can be too high."], "structure": {"cell": {"a": 7.268, "c": 3.244}, "sites": [["Sc", "3f", 0.3895, 0, 0], ["Ru", "1a", 0, 0, 0], ["Rh", "2d", "1/3", "2/3", 0.5], ["Ga", "3g", 0.724, 0, 0.5]], "relaxed_in": "r²SCAN", "starting_structure": "a calculated one from the Open Quantum Materials Database"}, "values": {"filled_shells": {"Sc 3d": {"electrons_per_atom": 1.8, "centre_eV": -2.19, "lower_mark_eV": -5.2, "upper_mark_eV": -0.3}, "Ru 4d": {"electrons_per_atom": 7.5, "centre_eV": -2.19, "lower_mark_eV": -4.4, "upper_mark_eV": -0.9}, "Rh 4d": {"electrons_per_atom": 8.4, "centre_eV": -2.6, "lower_mark_eV": -3.8, "upper_mark_eV": -1.4}, "Ga 4s": {"electrons_per_atom": 1.2, "centre_eV": -6.75, "lower_mark_eV": -8.4, "upper_mark_eV": -2.5}, "Ga 4p": {"electrons_per_atom": 2.2, "centre_eV": -2.85, "lower_mark_eV": -5.6, "upper_mark_eV": -0.4}}, "states_at_the_fermi_level_per_eV_per_atom": 0.77, "mean_states_per_eV_per_atom_in_ranges_from_the_fermi_level": {"−1.5 to 0 eV": 0.66, "−0.3 to 0 eV": 0.75, "0 to 0.3 eV": 0.62, "0 to 1.5 eV": 0.51}, "shares_at_the_fermi_level_percent": {"Sc 3d": 36, "Ga 4p": 30, "Rh 4d": 15, "Ru 4d": 10, "Ga 4s": 2, "the rest": 7}, "states_at_the_fermi_level_per_eV_per_atom_of_its_element": {"Sc 3d": 0.83, "Ru 4d": 0.66, "Rh 4d": 0.52, "Ga 4s": 0.044, "Ga 4p": 0.7}}, "ground_state": {"method": "r²SCAN", "program": "our DFT code", "energy_above_hull_meV_per_atom": 41, "magnetic_order": "none"}, "notes_on_the_results": {"notes": ["Within 1.5 eV of the Fermi level the density of states, per eV and atom and averaged over about 0.1 eV, is highest (1.19) at −1.30 eV. It stays above half of that from −1.48 to −1.07 eV. Within 1.5 eV of the Fermi level it is lowest (0.28) at +1.10 eV."]}, "run_times": {"this_property": ["Our DFT code, r²SCAN single point with density of states (9 atoms, 396 k-points, 2,420-point k-mesh for the density of states): 23 s on 16 vCPUs (AMD EPYC)."]}}